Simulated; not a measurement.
{"formula": "MgZrCo2", "space_group": "P4/mmm", "property": "orbital make-up of the electronic states", "method": {"name": "r²SCAN, with Löwdin's projections of the states", "program": "our DFT code", "known_error": "In our tests on 61 crystals, our DFT code and VASP agreed within 0.05 eV on a centre and 1 point on a share nine times in ten, but another choice of orbitals often changes a share by 10 to 60% of itself, and typically moves a centre by 0.1 eV, or by 0.3 for an early metal's d and 0.7 for a metal's p."}, "notes": ["Our DFT code projects the states on free atoms' orbitals, made orthogonal by Löwdin's method, and our own script averages over energy, so counts and shares are approximate.", "A shell's centre is the mean energy of the middle 80% of its filled states, over all its element's atoms, and its marks are the means around their 10% and 90% points. Its count includes its share of the bonds, so a formally empty shell has one too.", "Energies are from the Fermi level, and states are counted down to −12 eV, or −17 for Zr 4d. A shell may have gaps between its marks, so its centre is a mean and needn't be a level. Weight in a distant band can pull a mark far out, and the centre too.", "Densities of states are of both spins, and are converged to about 5%, except beside narrow peaks and in dips. Those at the Fermi level are averaged over about 0.1 eV, so beside a steep edge they take in its tail.", "The remaining notes are on the crystal's structure and ground state.", "r²SCAN puts the magnetic metals Cr, Fe and Co too low in energy beside many of their compounds, so one that has been made can seem unstable, most of all where that element is among its competing phases.", "r²SCAN can give a metal moments that are too large, or that the real one lacks, and can choose the wrong order."], "caution": "Some of these results are doubtful; see the notes after them.", "structure": {"cell": {"a": 3.179, "c": 6.132}, "sites": [["Mg", "1a", 0, 0, 0], ["Zr", "1b", 0, 0, 0.5], ["Co", "2h", 0.5, 0.5, 0.2591]], "relaxed_in": "r²SCAN", "starting_structure": "a guess, made by putting other elements into a known structure and scaling its cell"}, "values": {"filled_shells": {"Zr 4d": {"electrons_per_atom": 3.4, "centre_eV": -2.33, "lower_mark_eV": -4.0, "upper_mark_eV": -0.9}, "Co 3d": {"electrons_per_atom": 7.9, "centre_eV": -1.98, "lower_mark_eV": -3.3, "upper_mark_eV": -0.9}}, "states_at_the_fermi_level_per_eV_per_atom": 0.29, "mean_states_per_eV_per_atom_in_ranges_from_the_fermi_level": {"−1.5 to 0 eV": 1.14, "−0.3 to 0 eV": 0.29, "0 to 0.3 eV": 0.3, "0 to 1.5 eV": 0.66}, "shares_at_the_fermi_level_percent": {"Co 3d": 34, "Zr 4d": 20, "the rest": 46}, "states_at_the_fermi_level_per_eV_per_atom_of_its_element": {"Zr 4d": 0.23, "Co 3d": 0.2}}, "ground_state": {"method": "r²SCAN", "program": "our DFT code", "energy_above_hull_meV_per_atom": 74, "magnetic_order": "antiferromagnetic"}, "notes_on_the_results": {"notes": ["Within 1.5 eV of the Fermi level the density of states, per eV and atom and averaged over about 0.1 eV, is highest (2.56) at −1.00 eV. It stays above half of that from −2.68 to −0.83 eV, which reaches beyond those 1.5 eV. Within 1.5 eV of the Fermi level it is lowest (0.28) at −0.20 eV.", "The rest of the states lies in shells that aren't named, such as most elements' outer s, or in no orbital, as between the atoms. At the Fermi level it is so large that the named shells are a poor description. Most metals' empty p shells aren't projected on, so their neighbours' counts and shares take in part of that weight.", "The remaining notes are on the crystal's structure and ground state.", "Another structure of this formula, one built by analogy with a form of ZrCo₂Zn, in space group Fm-3m, lies 17 meV per atom below the crystal."]}, "run_times": {"this_property": ["Our DFT code, r²SCAN single point with density of states (4 atoms, 726 k-points, 4,851-point k-mesh for the density of states, spin-polarised): 75 s on 4 vCPUs (Intel Xeon)."]}}